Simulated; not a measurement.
{"formula": "InGa4Te7", "space_group": "Pmn2_1", "property": "relaxed structure and formation energy", "method": {"name": "r²SCAN+rVV10", "program": "dft"}, "notes": ["The values with spin–orbit coupling rest on a further run, with no atom moved and the spins started along c. All the others leave it out.", "The hull is built from a list of measured and predicted phases of these elements, in the same method. Most of those were relaxed by a learned potential and then loosely by DFT, which in a few left the potential's cell as it was.", "A label such as Ga1 counts that element's sites, in the structure's order.", "The formation energy is relative to fcc In, α-Ga and trigonal Te.", "Our list of phases has no other structure of this formula, so none was compared.", "Its gap is called direct or indirect in the zone of the magnetic cell, which is twice as large as the crystal's primitive cell and folds its bands.", "Its band edges weren't searched for again with spin–orbit coupling, so its gap with that may be too wide. Its two gaps alone don't show whether spin–orbit coupling has inverted the bands.", "With spin–orbit coupling a gap in r²SCAN+rVV10 is usually too narrow, unless the bands are inverted, so it needn't be nearer the real one than the gap without.", "r²SCAN+rVV10 can choose the wrong magnetic order, or give one to a crystal that really has none."], "caution": "Some of these results are doubtful; see the notes after them.", "values": {"formation_energy_eV_per_atom": -0.32, "energy_above_hull_meV_per_atom": 77, "cohesive_energy_eV_per_atom": 3.01, "band_gap_eV": 0.21, "gap_is_direct": false, "least_direct_gap_eV": 0.34, "density_g_per_cm3": 5.35, "volume_Å3_per_atom": 33.29, "magnetic_order": "antiferromagnetic", "kind_of_order_is_decided_in_this_method": true, "net_moment_μB_per_formula_unit": 0.0, "formation_energy_with_spin_orbit_eV_per_atom": -0.314, "band_gap_with_spin_orbit_eV": 0.11, "dimensions_of_bonding": 3, "is_polar": true, "nearest_neighbours_Å": {"Ga–Te": 2.6, "In–Te": 2.94}, "neighbours": {"In": "5 Te (1 at 2.94, 2 at 3.21 and 2 at 3.40 Å)", "Ga1 and Ga2": "4 Te at 2.60 to 2.68 Å [GaTe₄ tetrahedron, angles 101 to 124°]", "Te1 and Te3": "2 Ga at 2.60 to 2.64 Å (101 to 104° apart) and 1 In at 2.94 to 3.21 Å", "Te2": "2 Ga at 2.60 Å (107° apart) and 1 In at 3.40 Å", "Te4": "3 Ga (1 at 2.64, 1 at 2.65 and 1 at 2.68 Å)"}, "shortest_distances_of_other_pairs_Å": {"In–Ga": 3.82}, "lowest_mixture_of_other_formulas": [{"formula": "Ga7Te10", "space_group": "R32", "share_of_atoms": 0.708, "formation_energy_eV_per_atom": -0.388, "structure_is_from": "the Materials Project"}, {"formula": "In2Te3", "space_group": "Cc", "share_of_atoms": 0.208, "formation_energy_eV_per_atom": -0.42, "structure_is_from": "our own calculations"}, {"formula": "GaTe", "space_group": "C2/m", "share_of_atoms": 0.083, "formation_energy_eV_per_atom": -0.416, "structure_is_from": "the Materials Project"}], "energy_above_that_mixture_meV_per_atom": 77}, "structure": {"cell": {"a": 16.838, "b": 6.963, "c": 6.814}, "sites": [["In", "2a", 0, 0.071, 0], ["Ga", "4b", 0.1232, 0.644, 0.1782], ["Ga", "4b", 0.2484, 0.8425, 0.6856], ["Te", "2a", 0, 0.8136, 0.3428], ["Te", "4b", 0.1116, 0.7123, 0.8038], ["Te", "4b", 0.1151, 0.29, 0.3005], ["Te", "4b", 0.2408, 0.2073, 0.797]], "relaxed_in": "r²SCAN+rVV10", "before_relaxation": {"source": "a calculated one from the Alexandria database", "space_group": "Pmn2_1", "cell": {"a": 17.099, "b": 7.123, "c": 6.943}, "sites": [["In", "2a", 0, 0.0676, 0], ["Ga", "4b", 0.1232, 0.6476, 0.1718], ["Ga", "4b", 0.2483, 0.8415, 0.6803], ["Te", "2a", 0, 0.8101, 0.3422], ["Te", "4b", 0.1115, 0.7132, 0.798], ["Te", "4b", 0.1161, 0.2951, 0.2919], ["Te", "4b", 0.2415, 0.2031, 0.7921]]}}, "notes_on_the_results": {"notes": ["DFT reaches this structure both by itself and after a learned potential has taken the relaxation's first steps. No distortion of lower symmetry was looked for, except any that an order of spins or orbitals brings, so the crystal may be unstable against one.", "Through its 5 Te, In shares edges with 2 Ga, and corners with 6 Ga. Through its 4 Te, Ga1 shares an edge with 1 In, and corners with 1 In and 5 Ga (Ga–Te–Ga 101 to 107°). Through its 4 Te, Ga2 shares corners with 2 In and 6 Ga (Ga–Te–Ga 99 to 107°).", "In r²SCAN+rVV10, a gap as narrow as this crystal's is often half the real one, or less."], "on_the_method": {"known_error": "On compounds with a large volume per atom in our tests, it missed measured formation enthalpies by 0.06 eV per atom and volumes by 1.7% on average. Its competing phases and elements may have used any of our builds. Put on one zero, their energies agreed within 0.13 meV per atom in nine of ten, but about one magnetic run in fifty ended in another state."}}, "run_times": {"relaxation_and_ground_state": ["The learned potential PET-MAD, first guess at the structure, which DFT may not use (24 atoms): 14 s on 4 vCPUs (Intel Xeon).", "r²SCAN+rVV10 single point, 15 runs (spin-polarised): from 16 s (24 atoms, 12 k-points) to 76 s (48 atoms, 8 k-points, light settings) on 16 vCPUs, summing to 10 min.", "r²SCAN+rVV10 single point (24 atoms, 18 k-points, light settings): 44 s on 4 vCPUs (Intel Xeon).", "r²SCAN+rVV10 relaxation, 2 runs (24 atoms, spin-polarised): 38 s (12 k-points, 6 steps) and 4.0 min (60 k-points, 11 steps) on 16 vCPUs.", "r²SCAN+rVV10 single point with band energies, 4 runs (48 atoms, spin-polarised): from 2.5 min (8 k-points, bands at 11 k-points) to 7.3 min (32 k-points, bands at 26 k-points) on 16 vCPUs, summing to 16 min.", "r²SCAN+rVV10+SOC single point with band energies (48 atoms, 8 k-points, bands at 11 k-points): 4.5 min on 16 vCPUs (AMD EPYC).", "Together these used 9.5 vCPU-hours."]}}